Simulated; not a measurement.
{"formula": "BiSbS3", "space_group": "C2/m", "property": "one free layer's structure and bands, and the energy to peel it off the crystal", "method": {"name": "r²SCAN+rVV10, with HSE06 for the gap that is marked so", "program": "dft", "known_error": "In our tests its exfoliation energies lay within the wide scatter of measurements for three crystals and 35% under the one measurement for a fourth, the gaps of 11 monolayers were on average a fifth narrower than tunnelling spectra give on a substrate (which itself narrows them), and the ionisation energies of three dichalcogenides were within 0.15 eV of the usual values on a substrate, so that with the narrow gaps their affinities came out 0.4 to 0.6 eV too large, while wide-gap BN's ionisation energy was 1.5 eV too small. Those tests were all without HSE06."}, "notes": ["Energies are for each Å² that the layer has in the crystal.", "X lies along the layer's a, and Y along its b.", "The layer's other figures leave out spin–orbit coupling.", "The layer was relaxed with about 14 Å of vacuum between its images, keeping its symmetry, and wasn't tested for distortions or unstable vibrations. Its cell is converged to about 0.3% by its stress, with any steps made between relaxations in fixed cells.", "The space group and the ground state are the bulk crystal's, as are the sizes of the errors in the later notes, though their warnings about the method hold for the layer too.", "The remaining notes are on the crystal's structure and ground state.", "Without spin–orbit coupling, a narrow gap in r²SCAN+rVV10 of a compound of Sb, Te, Hg or Tl can be too wide as well as too narrow."], "caution": "Some of these results are doubtful; see the notes after them.", "values": {"exfoliation_energy_meV_per_Å2": 20.4, "exfoliation_energy_meV_per_atom": 62, "exfoliation_energy_without_relaxing_the_layer_meV_per_Å2": 35.9, "layer_band_gap_eV": 1.82, "layer_gap_is_direct": true, "layer_valence_top_at": "Y", "layer_conduction_bottom_at": "Y", "layer_band_gap_hse06_eV": 2.22, "layer_band_gap_with_spin_orbit_eV": 1.42, "layer_ionisation_energy_eV": 6.06, "layer_electron_affinity_eV": 4.24, "layer_magnetic_order": "none", "layer_thickness_between_outermost_nuclei_Å": 9.3, "layer_strain_when_freed_percent": {"least": -2.9, "greatest": -2.6}, "layer_spacing_in_the_crystal_Å": 8.39, "shortest_contact_between_layers_Å": 3.32}, "structure": {"free_layer": {"layer_group_in_its_standard_setting": "p2_1/m11", "cell": {"a": 3.76, "b": 7.651, "gamma": 90.0}, "columns": ["element", "x", "y", "height_Å"], "atoms": [["Bi", 0.25, 0.766, -0.054], ["Bi", 0.75, 0.234, 0.054], ["Sb", 0.75, 0.402, -3.774], ["Sb", 0.25, 0.598, 3.774], ["S", 0.25, 0.5816, -4.649], ["S", 0.25, 0.1033, -1.522], ["S", 0.75, 0.5246, -1.515], ["S", 0.25, 0.4754, 1.515], ["S", 0.75, 0.8967, 1.522], ["S", 0.75, 0.4184, 4.649]], "relaxed_in": "r²SCAN+rVV10"}, "bulk_crystal": {"cell": {"a": 17.034, "b": 3.859, "c": 7.879, "beta": 99.75}, "sites": [["Bi", "4i", 0.2234, 0, 0.2393], ["Sb", "4i", 0.4461, 0, 0.3], ["S", "4i", 0.0275, 0, 0.2209], ["S", "4i", 0.1825, 0, 0.5975], ["S", "4i", 0.3396, 0, 0.0383]], "relaxed_in": "r²SCAN+rVV10", "starting_structure": "a calculated one from the Alexandria database"}}, "ground_state": {"method": "r²SCAN+rVV10", "program": "dft", "energy_above_hull_meV_per_atom": 89, "magnetic_order": "none"}, "notes_on_the_results": {"notes": ["The layer changes its shape when it's freed, with atoms moving by up to 1.5 Å.", "Where the edges lie is less sure than the gap, since other valleys may come close.", "In HSE06, by the DFT code, at the same positions and without spin–orbit coupling, the layer's gap is 2.22 eV, direct or nearly so. The crystal's gap in HSE06 is 1.18 eV.", "In the DFT code's r²SCAN+rVV10, the layer's gap is 1.42 eV with spin–orbit coupling and 1.82 eV without.", "The shortest contact between the crystal's layers is Bi–S, which may be partly a chemical bond, unlike those in the van der Waals crystals of our tests.", "The remaining notes are on the crystal's structure and ground state.", "Another structure of this formula, one from the Materials Project in space group Pnma, lies 87 meV per atom below the crystal."]}, "run_times": {"this_property": ["r²SCAN+rVV10 single point, 8 runs (10 atoms, 160 k-points): 7 to 14 s each on 16 vCPUs (AMD EPYC), summing to 82 s.", "r²SCAN+rVV10 single point, 5 runs (10 atoms): from 11 s (12 k-points, cell with vacuum) to 21 s (160 k-points) on 4 vCPUs (AMD EPYC), summing to 84 s.", "r²SCAN+rVV10 relaxation in a fixed cell, 7 runs (10 atoms, 32 k-points, cell with vacuum): from 11 s (9 steps) to 28 s (13 steps) on 16 vCPUs (AMD EPYC), summing to 1.9 min.", "r²SCAN+rVV10 single point with band energies, 4 runs (10 atoms, 18 k-points, cell with vacuum): from 13 s (bands at 48 k-points) to 16 s (bands at 61 k-points) on 16 vCPUs (AMD EPYC), summing to 58 s.", "HSE06 single point with band energies (10 atoms, 18 k-points, bands at 5 k-points, cell with vacuum): 23 s on 32 vCPUs (AMD EPYC).", "HSE06 single point with band energies (10 atoms, 80 k-points, bands at 8 k-points): 47 s on 16 vCPUs (AMD EPYC).", "r²SCAN+rVV10+SOC single point with band energies, 2 runs (10 atoms, 12 k-points, cell with vacuum): 24 s (with a search for the band edges over many further k-points) and 26 s (bands at 14 k-points) on 16 vCPUs (AMD EPYC).", "Together these used 1.9 vCPU-hours."]}}